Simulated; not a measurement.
{"formula": "RhSbO4", "space_group": "I4_1md", "property": "lattice thermal conductivity", "of": {"temperature_K": 600}, "method": {"name": "the phonons' Boltzmann equation by relaxation times, with three-phonon and isotope scattering, and wave-like tunnelling between branches, on forces from r²SCAN", "program": "The DFT code and phono3py 4.13, with our own scripts for the force constants", "known_error": "In our tests near 300 K, some in PBEsol, crystals that were too anharmonic for this method or had imaginary modes came out at 0.3 to 4 times the measured value."}, "notes": ["The crystal is taken as perfectly ordered, and any mixing of its elements on one kind of site, as in a solid solution, would usually lower the conductivity, and greatly if their masses differ widely.", "An element's sites are numbered in the order in which the structure lists them.", "Wavevectors q are in the reciprocal axes of the conventional cell.", "The values leave out spin–orbit coupling."], "caution": "Some of these results are doubtful; see the notes after them.", "structure": {"cell": {"a": 6.553, "c": 6.245}, "sites": [["Rh", "4a", 0, 0, 0], ["Sb", "4a", 0, 0, 0.4926], ["O", "8b", 0, 0.192, 0.7406], ["O", "8b", 0, 0.1924, 0.2511]], "relaxed_in": "r²SCAN", "starting_structure": "a calculated one from the Materials Project"}, "values": {"conductivity_W_per_m_K": null}, "ground_state": {"method": "r²SCAN", "program": "dft", "energy_above_hull_meV_per_atom": 0, "magnetic_order": "none"}, "notes_on_the_results": {"notes": ["The conductivity isn't settled, since the fitted force constants give imaginary phonons, among them a long sound wave of 10i cm⁻¹ at q = (1/7, 0, 0) (in the Brillouin zone of I4_1md), moving the atoms mostly perpendicular to c, with 35% of its kinetic energy on Sb, 34% on O (20% on O2 and 14% on O1) and 31% on Rh, which may be the fit's error or a real instability.", "With the imaginary modes simply left out, phono3py gives 12 W/(m K) at 600 K, as a mean over directions, with principal values from 10 to 16. That is by relaxation times and tunnelling, and without four-phonon scattering. It may be far off, and counts as no value. In our test in DFT, five real crystals with modes of up to 110i cm⁻¹ came out at 0.3 to 1.9 times their measured conductivities.", "A separate calculation of its harmonic spectrum, by frozen waves, found no imaginary mode at its own wavevectors.", "The remaining notes are on the crystal's structure and ground state.", "An estimate puts this formula's other structure higher. It rests on a stored DFT result in the DFT code's r²SCAN+D4, shifted by a fit to the scale of the DFT code's r²SCAN. Only the shift depends on a structure that a learned potential relaxed.", "In our tests on compounds of Rh, Ir, Pd, Pt or Au with oxygen or a halogen, so narrow a gap in r²SCAN was typically 45 to 65% narrower than HSE06's, which may itself be too wide."]}, "run_times": {"this_property": ["Drawing of randomly displaced supercells: 2 s on 4 vCPUs (Intel Xeon).", "r²SCAN single point, 86 runs: from 7 s (48 atoms, 12 k-points) to 32 s (60 atoms, 36 k-points) on 16 vCPUs (AMD EPYC), summing to 17 min.", "r²SCAN single point, 36 runs: from 15 s (36 atoms, 12 k-points) to 24 s (36 atoms, 18 k-points) on 4 vCPUs, summing to 11 min.", "r²SCAN DFPT permittivity and Born charges with their ground state (12 atoms, 192 k-points, further k-points of its own for the field's response): 26 s on 16 vCPUs (AMD EPYC).", "phono3py, harmonic phonons, after a fit of force constants to given forces (12 atoms, 686 q-points): 46 s on 16 vCPUs (Intel Xeon).", "phono3py, phonon Boltzmann transport by relaxation times with three-phonon scattering, after a fit of force constants to given forces (12 atoms, 686 q-points): 2.0 min on 16 vCPUs (Intel Xeon).", "Together these used 6.2 vCPU-hours."]}}